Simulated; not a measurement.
{"formula": "La2Ni3Si", "space_group": "P6_3/mmc", "property": "plasma frequency and Fermi velocity", "method": {"name": "r²SCAN", "program": "The DFT code and BoltzTraP2 26.3.1", "known_error": "In our tests on 28 metals, its plasma frequencies missed the measured ones by 13% in the median and were mostly too high, most of all in the magnets Fe and FeSn, at 1.7 and 2.6 times the measured."}, "notes": ["BoltzTraP2 interpolated the bands from 549 irreducible k-points. The sums over the Fermi surface are at 300 K, without spin–orbit coupling. The plasma frequency is Drude's, unscreened. All electrons are taken to have one mean free path λ, which isn't calculated. Correlations that make electrons heavier are left out."], "structure": {"cell": {"a": 5.41, "c": 8.078}, "sites": [["La", "4f", "1/3", "2/3", 0.0547], ["Ni", "6h", 0.8434, 0.6868, 0.25], ["Si", "2a", 0, 0, 0]], "relaxed_in": "r²SCAN", "starting_structure": "a calculated one from the Alexandria database"}, "values": {"plasma_frequency_eV": 2.16, "rms_fermi_velocity_1e5_m_per_s": 2.19, "resistivity_times_mean_free_path_1e-16_ohm_m2": 26.7, "lowest_plasma_frequency_eV": 1.98, "highest_plasma_frequency_eV": 2.47, "resistivity_times_mean_free_path_along_best_axis_1e-16_ohm_m2": 21.0, "resistivity_times_mean_free_path_along_worst_axis_1e-16_ohm_m2": 30.8}, "ground_state": {"method": "r²SCAN", "program": "dft", "energy_above_hull_meV_per_atom": 78, "magnetic_order": "none"}, "notes_on_the_results": {"notes": ["The plasma frequency is 1.98 eV in the ab plane and 2.47 along c, with a root mean square of 2.16. On their own k-mesh, these sums have 0.63 states per eV and atom at the Fermi level.", "The resistivity times λ is 30.8 × 10⁻¹⁶ Ω m² in the ab plane and 21.0 along c, with a harmonic mean of 26.7."]}, "run_times": {"this_property": ["r²SCAN single point with band energies (12 atoms, 320 k-points, bands at 48 k-points): 32 s on 4 vCPUs (Intel Xeon).", "r²SCAN single point with band energies, 6 runs (12 atoms, 320 k-points): from 16 s (bands at 95 k-points) to 53 s (bands at 320 k-points) on 16 vCPUs (Intel Xeon), summing to 3.1 min.", "BoltzTraP2, band interpolation and Boltzmann transport, 4 runs (12 atoms, 8 bands): from 4 s (48 irreducible k-points) to 5 s (549 irreducible k-points) on 4 vCPUs (Intel Xeon), summing to 17 s.", "Together these used 53 vCPU-minutes."]}}